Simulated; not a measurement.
{"formula": "Hf2TaMn3", "space_group": "P6_3/mmc", "property": "magnetic moments under pressure", "method": {"name": "r²SCAN, from cells of slightly less and more volume with the shape and atoms relaxed, at 0 K", "program": "dft", "known_error": "In our tests of r²SCAN on three strongly magnetic metals, the net moment's fall with pressure was within 12% of the measured one in two of them, but three times too small in YFe₂, and in 29 crystals whose d ln m/d ln V was 1 or more, another meta-GGA found no magnetic order in half, and typically differed by a factor of two in the rest."}, "notes": ["r²SCAN can give V, Cr or Mn moments that are too large, or that the real metal lacks, and may then make it far too soft. In one test, on ten metals in which a third or more of the atoms were of those elements and had at least 1 μB, three bulk moduli were 24 to 43% below the measured ones, and the rest within 18%.", "The values leave out spin–orbit coupling.", "The remaining notes are on the crystal's structure and ground state.", "r²SCAN can give a metal moments that are too large, or that the real one lacks, and can choose the wrong order."], "caution": "The crystal's structure or ground state is in some doubt; see the notes after the results.", "structure": {"cell": {"a": 5.155, "c": 8.687}, "sites": [["Hf", "4f", "1/3", "2/3", 0.0666], ["Ta", "2a", 0, 0, 0], ["Mn", "6h", 0.8287, 0.6574, 0.25]], "relaxed_in": "r²SCAN", "starting_structure": "a calculated one, made by putting other elements into a structure from the Materials Project or the Crystallography Open Database and relaxing it with the learned potential PET-OMat"}, "values": {"log_moment_slope_with_log_volume": 1.85, "hydrostatic_bulk_modulus_GPa": 106}, "ground_state": {"method": "r²SCAN", "program": "dft", "energy_above_hull_meV_per_atom": 12, "magnetic_order": "antiferromagnetic"}, "notes_on_the_results": {"notes": ["With 2% less and more volume (steps of 0.02 in ln V), and the shape and atoms relaxed, in the same magnetic order, the pressure changes by +2.17 and −2.07 GPa, which is a bulk modulus of 106 GPa. Each 1% of volume changes a by 0.28% and c by 0.45%.", "The integral of the spin density's size, which is 1.69 μB per atom, changes by −3.88% when squeezed and by +3.51% when stretched, so d ln m/d ln V is 1.85.", "The remaining notes are on the crystal's structure and ground state.", "A non-collinear magnetic order, of which none was calculated, is likely to be lower.", "In its magnetic order, a distortion strains the crystal by up to 1.4% and shifts atoms by up to 0.04 Å, which is averaged out in the structure that is given."]}, "run_times": {"this_property": ["r²SCAN relaxation in a fixed cell, 8 runs (24 atoms, 224 k-points, spin-polarised): from 63 s (2 steps) to 2.9 min (3 steps) on 16 vCPUs, summing to 18 min."]}}